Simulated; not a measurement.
{"formula": "Ac2NHTe", "space_group": "I-4m2", "property": "orbital make-up of the electronic states", "method": {"name": "r²SCAN, with Löwdin's projections of the states", "program": "our DFT code", "known_error": "In our tests on 61 crystals, our DFT code and VASP agreed within 0.05 eV on a centre and 1 point on a share nine times in ten, but another choice of orbitals often changes a share by 10 to 60% of itself, and typically moves a centre by 0.1 eV, or by 0.3 for an early metal's d and 0.7 for a metal's p."}, "notes": ["Our DFT code projects the states on free atoms' orbitals, made orthogonal by Löwdin's method, and our own script averages over energy, so counts and shares are approximate.", "A shell's centre is the mean energy of the middle 80% of its filled states, over all its element's atoms, and its marks are the means around their 10% and 90% points. Its count includes its share of the bonds, so a formally empty shell has one too.", "What a shell has below the lowest energy that is counted, as in the 2s bands of N, O and F, is left out, so its count can be short.", "Energies are from the valence-band top, and states are counted down to −12 eV, or −17 for Te 5s. A shell may have gaps between its marks, so its centre is a mean and needn't be a level. Weight in a distant band can pull a mark far out, and the centre too.", "The shares of the highest filled and the lowest empty state are means over any states that are degenerate with them. Those within 0.3 eV can differ, since a flatter band nearby can outweigh that state.", "The rest of the states lies in shells that aren't named, such as most elements' outer s, or in no orbital, as between the atoms. Most metals' empty p shells aren't projected on, so their neighbours' counts and shares take in part of that weight.", "The d shell of Ac is wide enough to take in part of the neighbours' states, so its weight in the filled states can be too high.", "The f shell of Ac is empty in the free atom, so its count is mixed in from other states, and its weight in the filled states depends much on the projection.", "These states are calculated without spin–orbit coupling, which would split Te 5p."], "caution": "The crystal's structure or ground state is in some doubt; see the notes after the results.", "structure": {"cell": {"a": 4.191, "c": 13.946}, "sites": [["Ac", "4e", 0, 0, 0.3478], ["N", "2c", 0, 0.5, 0.25], ["H", "2d", 0, 0.5, 0.75], ["Te", "2a", 0, 0, 0]], "relaxed_in": "r²SCAN", "starting_structure": "a calculated one from the Alexandria database"}, "values": {"filled_shells": {"Ac 6d": {"electrons_per_atom": 1.7, "centre_eV": -2.54, "lower_mark_eV": -8.4, "upper_mark_eV": -0.9}, "Ac 5f": {"electrons_per_atom": 0.4, "centre_eV": -2.3, "lower_mark_eV": -9.2, "upper_mark_eV": -0.6}, "N 2p": {"electrons_per_atom": 3.8, "centre_eV": -1.17, "lower_mark_eV": -2.2, "upper_mark_eV": -0.6}, "H 1s": {"electrons_per_atom": 1.0, "centre_eV": -3.51, "lower_mark_eV": -4.1, "upper_mark_eV": -2.2}, "Te 5s": {"electrons_per_atom": 1.6, "centre_eV": -10.24, "lower_mark_eV": -10.8, "upper_mark_eV": -10.0}, "Te 5p": {"electrons_per_atom": 4.4, "centre_eV": -1.87, "lower_mark_eV": -3.1, "upper_mark_eV": -0.7}}, "shares_within_0.3_eV_of_the_valence_band_top_percent": {"N 2p": 73, "Ac 5f": 10, "Ac 6d": 7, "Te 5p": 3, "the rest": 7}, "shares_within_0.3_eV_of_the_conduction_band_bottom_percent": {"Ac 6d": 89, "N 2p": 5, "Ac 5f": 2, "Te 5p": 1, "the rest": 2}, "shares_of_the_highest_filled_state_percent": {"N 2p": 77, "Ac 5f": 11, "Ac 6d": 3, "Te 5p": 2, "the rest": 7}, "shares_of_the_lowest_empty_state_percent": {"Ac 6d": 93, "N 2p": 5, "the rest": 1}}, "ground_state": {"method": "r²SCAN", "program": "our DFT code", "energy_above_hull_meV_per_atom": 0, "magnetic_order": "none"}, "notes_on_the_results": {"notes": ["The remaining notes are on the crystal's structure and ground state.", "Without spin–orbit coupling, a narrow gap in r²SCAN of a compound of Sb, Te, Hg or Tl can be too wide as well as too narrow."]}, "run_times": {"this_property": ["Our DFT code, r²SCAN single point with density of states (5 atoms, 7×7×7 k-mesh, 14×14×14 k-mesh for the density of states): 93 s on 4 vCPUs (Intel Xeon)."]}}